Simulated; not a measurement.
{"formula": "Sr2AgZn3", "space_group": "Imm2", "property": "Bader charges", "method": {"name": "r²SCAN, with Bader's analysis of the density", "program": "our DFT code", "known_error": "In our tests on over 100 crystals, our DFT code's and VASP's mean charges of an element differed by 0.01 e in the median, and by about 0.3 e at most, in perchlorates, where our DFT code's match a calculation with all the electrons."}, "notes": ["Sites are numbered by element in the order of the structure's list, and are given only where an element's atoms differ by 0.05 e or more.", "A Bader charge is not an oxidation state: in a salt it's usually smaller, and in an alloy it also counts how the atoms share the space.", "Our own script averages the atoms' charges, and gives any maximum of the density on a bond between two like atoms of a non-metal or metalloid to those atoms.", "Electrons between the atoms, as in an electride, count as an atom's unless the density has a maximum there."], "structure": {"cell": {"a": 4.565, "b": 8.517, "c": 7.859}, "sites": [["Sr", "4d", 0, 0.2528, 0], ["Ag", "2a", 0, 0, 0.3338], ["Zn", "2a", 0, 0, 0.6759], ["Zn", "2b", 0, 0.5, 0.3299], ["Zn", "2b", 0, 0.5, 0.6579]], "relaxed_in": "r²SCAN", "starting_structure": "a calculated one, made by putting other elements into a structure from the Materials Project or the Crystallography Open Database and relaxing it with the learned potential PET-OMat"}, "values": {"mean_charges_e": {"Sr": 1.36, "Ag": -0.93, "Zn": -0.6}, "charges_of_unlike_sites_e": {"Zn1": -0.62, "Zn2": -0.66, "Zn3": -0.51}, "mean_basin_volumes_Å3": {"Sr": 20.8, "Ag": 31.2, "Zn": 26.7}}, "ground_state": {"method": "r²SCAN", "program": "our DFT code", "energy_above_hull_meV_per_atom": 12, "magnetic_order": "none"}, "run_times": {"this_property": ["Our DFT code, r²SCAN single point with Bader charges (6 atoms, 576 k-points): 30 s on 4 vCPUs (AMD EPYC)."]}}